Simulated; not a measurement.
{"material": "amorphous SiO₂/largely crystalline HfO₂ with an oxide layer of Sc, at 10.9×10¹⁴ cations/cm²", "family": "thinner and thicker dipole layers between amorphous silica and largely crystalline hafnia", "design": {"dopant": "Sc", "codopant": null, "share": 50, "cations": 12}, "added_cations_1e14_per_cm2": {"Sc": 10.88}, "method": "Learned potentials made this structure. NEP89 quenched the two films, and PET-MAD relaxed them, and then, with every mass set to 25 u, melted the middle of the stack at 5000 K, held it at 3200 K for 4.5 ps, cooled it to 1400 K in 9 ps and then to 100 K, and relaxed it. r²SCAN at 500 eV (PAW, Γ point, dipole correction) then relaxed it for up to 12 steps, towards 0.12 eV/Å. Atoms tagged 0 stayed where the potentials put them, and those tagged 2 moved as one body. The undoped stacks' and crystalline oxides' values were calculated beforehand in the DFT code, with the same PAW files. A threshold shift is the vacuum step of a blank, which is the same stack with a layer of HfO₂, less this stack's. The blank's layer has as many cations as this one. What HSE06 adds to the blank is taken from a blank with eight. No cell was tested for whether bonds still join the silica to the hafnia.", "check_against_measurements": "At this dose the method failed its check. With La, Al and Y, mean shifts from the blank were 0.37 V off, where predicting no shift gives 0.29, though the three came out in the measured order. From the stack with no layer, which wasn't the check's zero, they were 0.20 V off. The measured values were interpolated or scaled from other doses, and the other elements and quantities are unchecked at this one. Measured with Sc alone, in other stacks: −0.05 V for a whole film of its oxide, with fixed charge taken out (Adachi et al., ECS Transactions 11(4), 157, 2007).", "limits": "There is no silicon channel, gate metal or fixed charge, and the layer was put at the interface by hand. The potentials have no explicit long-range electrostatics. PET-MAD's energies favour large dipoles more than r²SCAN's do, so it probably exaggerates differences between layers. The slab's free faces can set its gap. The melt's height is fixed by an assumed volume for each oxide, which the added thickness mostly repeats.", "note": "This is one small glass. Its step scatters from glass to glass by 0.6 to 1.2 V, depending on the layer, so only the mean of many is a prediction. A state's shares are as the DFT code divides it among the atoms, and another division would give other shares.", "zero_of_the_shifts": "The blank only adds HfO₂ to HfO₂, which should shift nothing, yet its vacuum step lies 0.41 ± 0.05 V from that of the stack with no layer, for an unknown cause. So the zero of these shifts is unsure by about that much, and those from the blank were mostly more negative than the measured ones. This layer's mean shift is negative from the blank and positive from the stack with no layer, so the calculation doesn't show which way it moves a threshold.", "threshold_shift_of_all_cells_V": {"mean": -0.152, "standard_error": 0.078, "cells": 127, "mean_from_the_stack_with_no_layer": 0.263}, "r2SCAN": {"vacuum_step_hafnia_less_silica_eV": -1.356, "slab_gap_eV": 4.107, "highest_filled_state_shares": {"O": 0.94, "Si": 0.02, "Hf": 0.02, "Sc": 0.02}, "lowest_empty_state_shares": {"O": 0.4, "Si": 0.0, "Hf": 0.6, "Sc": 0.0}, "threshold_shift_V": -0.113, "largest_force_left_eV_per_angstrom": 0.175, "dopants": {"Sc": {"effective_coordination_number": 5.11, "oxygen_bond_angstrom": 2.092, "share_of_its_oxygens_on_Si": 0.52, "share_of_its_oxygens_on_Hf": 0.6}}, "Si_O_Si_bridges": 36, "oxygens_on_one_Si": 24, "O_O_bonds": 0}, "structure_from_the_learned_potentials": {"cell_angstrom": [10.5, 10.5, 30.0], "elements": "O O Si O O O O O O O Si O O O Si Si O O Si Si O O Si Si O O Si O Si Si O Si Si Si Si Si O Si Si O Si O Si O O O O O Si O O O O O O Si O O O O O O O Si O O Si O O O O O O Hf Hf Hf O O O Hf O O O O O Hf O O O Hf Hf Hf O O O Hf O O O O O Hf O O O O O O O Hf O O O O Hf O Hf O O Hf Hf O O O Hf O O O O O Hf O Hf Hf Hf Hf O Hf O O O Hf O Hf O O O O Sc Sc Sc O O O O O Sc O Sc O Sc O Sc Sc O O Sc Sc O O Sc O Sc O", "tags": "101000101101001011110110100000111000111111111010111100001000001000010111221122212111221111121222212112122121221211111212211122222221111211122221111111111111111111111111111111", "positions_angstrom": [[8.717, 8.962, 10.135], [10.096, 2.97, 6.186], [2.823, 0.995, 11.052], [10.276, 7.886, 8.309], [8.275, 9.634, 7.665], [0.673, 5.413, 7.427], [8.48, 4.909, 10.526], [6.567, 9.819, 5.52], [0.482, 5.869, 9.74], [5.794, 0.839, 16.341], [7.968, 6.648, 6.534], [8.486, 3.525, 16.847], [10.433, 0.871, 7.73], [6.603, 4.826, 8.527], [9.419, 6.596, 13.769], [10.237, 1.318, 6.175], [6.408, 3.104, 10.419], [0.608, 3.208, 13.684], [1.187, 3.226, 12.166], [5.163, 5.03, 14.83], [8.426, 7.992, 5.679], [4.259, 1.723, 11.202], [8.887, 0.512, 13.496], [3.906, 7.888, 8.085], [5.748, 6.453, 14.174], [9.047, 0.356, 5.551], [1.273, 0.52, 8.561], [5.052, 3.951, 6.705], [8.095, 9.594, 6.053], [8.754, 8.41, 8.617], [9.279, 0.514, 11.875], [3.976, 8.59, 11.208], [4.785, 2.909, 10.224], [2.573, 0.771, 6.021], [4.541, 2.48, 7.156], [5.128, 10.182, 6.186], [3.024, 9.933, 11.408], [4.33, 0.428, 15.715], [9.932, 9.776, 10.936], [8.026, 7.196, 13.095], [6.894, 4.646, 10.124], [5.306, 8.735, 12.148], [5.41, 6.044, 17.686], [4.054, 4.306, 10.411], [5.186, 5.018, 16.476], [2.347, 10.496, 7.457], [7.564, 10.085, 13.671], [4.578, 6.407, 7.936], [9.997, 4.549, 9.955], [1.805, 1.68, 12.16], [6.168, 5.524, 11.313], [3.736, 4.853, 14.138], [7.896, 7.128, 8.104], [5.435, 1.147, 6.868], [3.135, 2.264, 6.36], [9.962, 4.317, 7.148], [0.114, 3.47, 10.992], [4.354, 2.448, 8.762], [2.32, 7.533, 7.846], [6.473, 6.124, 6.177], [8.878, 5.3, 6.424], [1.109, 0.936, 5.34], [4.184, 8.482, 9.572], [0.96, 6.769, 8.321], [9.624, 3.639, 8.595], [4.681, 8.892, 7.071], [5.628, 5.337, 7.328], [2.179, 1.401, 9.598], [3.78, 10.468, 5.262], [0.227, 8.849, 11.939], [2.193, 4.463, 12.224], [0.497, 10.164, 9.746], [5.804, 5.671, 22.728], [7.059, 2.169, 24.309], [3.173, 3.83, 19.579], [0.537, 2.288, 20.65], [8.527, 5.674, 22.914], [5.805, 2.17, 22.727], [5.767, 0.421, 24.684], [6.414, 8.487, 13.794], [5.765, 7.426, 24.683], [7.227, 2.006, 18.743], [4.784, 9.404, 15.119], [7.093, 4.028, 20.413], [0.512, 3.922, 24.676], [9.643, 7.422, 23.202], [7.27, 9.145, 18.823], [9.876, 7.334, 21.039], [0.511, 2.047, 16.043], [3.587, 0.542, 19.12], [8.619, 0.42, 19.178], [7.061, 9.168, 24.309], [2.289, 9.59, 19.726], [3.279, 2.172, 22.923], [5.807, 9.167, 22.726], [9.642, 3.922, 23.201], [0.513, 0.421, 24.676], [9.694, 5.569, 19.01], [8.529, 9.171, 22.915], [9.822, 3.901, 21.056], [4.609, 7.439, 20.993], [4.391, 7.424, 23.214], [9.803, 9.228, 19.211], [8.208, 7.42, 24.732], [2.954, 3.922, 24.736], [7.244, 0.422, 20.75], [5.766, 3.924, 24.684], [4.616, 3.983, 21.066], [8.206, 3.922, 24.728], [1.804, 9.171, 24.309], [1.876, 3.926, 21.069], [0.511, 7.422, 24.676], [4.598, 2.356, 19.025], [1.833, 7.229, 20.508], [5.979, 5.728, 20.599], [1.958, 9.672, 15.002], [6.059, 2.207, 20.478], [0.555, 5.666, 22.72], [8.512, 0.268, 17.104], [1.805, 5.67, 24.308], [7.06, 5.672, 24.309], [1.736, 5.061, 18.821], [4.64, 0.524, 20.973], [10.151, 10.357, 14.302], [9.642, 0.423, 23.203], [3.277, 9.174, 22.923], [2.953, 0.422, 24.738], [3.277, 5.673, 22.922], [0.552, 2.17, 22.721], [8.208, 0.42, 24.731], [4.393, 0.423, 23.214], [10.178, 0.425, 21.055], [0.584, 5.541, 20.56], [0.595, 8.983, 20.652], [6.125, 9.148, 20.62], [4.393, 3.924, 23.212], [4.766, 9.271, 19.107], [9.87, 3.454, 15.342], [7.16, 7.369, 20.752], [0.554, 9.167, 22.721], [8.525, 2.171, 22.915], [1.806, 2.171, 24.308], [2.951, 7.422, 24.736], [3.31, 7.744, 19.256], [8.562, 1.908, 14.398], [7.218, 8.467, 15.829], [3.607, 10.431, 17.147], [0.62, 5.001, 15.852], [3.049, 8.353, 15.943], [1.455, 1.119, 14.654], [6.04, 9.276, 17.156], [6.225, 3.972, 14.252], [9.905, 7.742, 14.802], [9.547, 7.53, 17.351], [8.879, 5.106, 14.205], [0.323, 6.352, 13.02], [3.953, 5.452, 11.936], [9.768, 2.141, 19.111], [7.166, 5.259, 13.072], [4.827, 7.511, 17.297], [8.528, 3.75, 18.904], [3.469, 1.454, 14.898], [8.608, 7.433, 19.144], [0.572, 6.213, 17.41], [4.412, 5.632, 18.997], [6.818, 6.028, 18.495], [0.99, 8.443, 13.654], [9.12, 9.023, 16.106], [3.222, 7.249, 11.681], [2.328, 7.12, 14.674], [7.52, 1.81, 16.366], [2.133, 1.962, 19.432], [1.731, 5.313, 14.123], [2.129, 7.57, 17.634]]}, "structure_after_r2SCAN": {"cell_angstrom": [10.5, 10.5, 30.0], "elements": "O O Si O O O O O O O Si O O O Si Si O O Si Si O O Si Si O O Si O Si Si O Si Si Si Si Si O Si Si O Si O Si O O O O O Si O O O O O O Si O O O O O O O Si O O Si O O O O O O Hf Hf Hf O O O Hf O O O O O Hf O O O Hf Hf Hf O O O Hf O O O O O Hf O O O O O O O Hf O O O O Hf O Hf O O Hf Hf O O O Hf O O O O O Hf O Hf Hf Hf Hf O Hf O O O Hf O Hf O O O O Sc Sc Sc O O O O O Sc O Sc O Sc O Sc Sc O O Sc Sc O O Sc O Sc O", "tags": "101000101101001011110110100000111000111111111010111100001000001000010111221122212111221111121222212112122121221211111212211122222221111211122221111111111111111111111111111111", "positions_angstrom": [[8.706, 8.987, 10.122], [10.096, 2.97, 6.186], [2.83, 1.076, 10.998], [10.276, 7.886, 8.309], [8.275, 9.634, 7.665], [0.673, 5.413, 7.427], [8.489, 4.935, 10.524], [6.567, 9.819, 5.52], [0.492, 5.886, 9.737], [5.647, 1.182, 16.049], [7.968, 6.648, 6.534], [8.52, 3.73, 16.532], [10.433, 0.871, 7.73], [6.603, 4.826, 8.527], [9.661, 6.692, 13.62], [10.237, 1.318, 6.175], [6.42, 3.135, 10.436], [0.736, 3.293, 13.592], [1.243, 3.275, 12.061], [5.301, 5.105, 14.686], [8.426, 7.992, 5.679], [4.206, 1.892, 11.214], [8.876, 0.714, 13.283], [3.906, 7.888, 8.085], [5.944, 6.473, 14.01], [9.047, 0.356, 5.551], [1.273, 0.52, 8.561], [5.052, 3.951, 6.705], [8.095, 9.594, 6.053], [8.754, 8.41, 8.617], [9.35, 0.645, 11.693], [4.0, 8.675, 11.164], [4.804, 2.989, 10.184], [2.573, 0.771, 6.021], [4.541, 2.48, 7.156], [5.128, 10.182, 6.186], [3.079, 10.021, 11.347], [4.289, 0.645, 15.327], [9.935, 9.81, 10.881], [8.23, 7.257, 12.958], [6.903, 4.674, 10.119], [5.39, 8.728, 11.973], [5.387, 6.381, 17.374], [4.163, 4.453, 10.23], [5.069, 5.234, 16.286], [2.347, 10.496, 7.457], [7.564, 10.255, 13.37], [4.578, 6.407, 7.936], [9.998, 4.575, 9.932], [1.742, 1.689, 12.062], [6.213, 5.559, 11.329], [3.982, 4.822, 13.83], [7.896, 7.128, 8.104], [5.435, 1.147, 6.868], [3.135, 2.264, 6.36], [9.962, 4.317, 7.148], [0.112, 3.502, 10.96], [4.354, 2.448, 8.762], [2.32, 7.533, 7.846], [6.473, 6.124, 6.177], [8.878, 5.3, 6.424], [1.109, 0.936, 5.34], [4.175, 8.457, 9.566], [0.96, 6.769, 8.321], [9.624, 3.639, 8.595], [4.681, 8.892, 7.071], [5.628, 5.337, 7.328], [2.166, 1.453, 9.552], [3.78, 10.468, 5.262], [0.151, 8.872, 11.926], [2.324, 4.443, 12.049], [0.555, 10.116, 9.722], [5.724, 6.044, 22.315], [6.979, 2.542, 23.896], [3.092, 4.182, 19.19], [0.448, 2.637, 20.233], [8.447, 6.046, 22.502], [5.725, 2.542, 22.314], [5.687, 0.793, 24.271], [6.605, 8.547, 13.564], [5.685, 7.799, 24.271], [7.117, 2.413, 18.352], [4.89, 9.635, 14.842], [7.019, 4.373, 20.086], [0.432, 4.294, 24.263], [9.563, 7.794, 22.79], [7.23, 9.43, 18.476], [9.796, 7.726, 20.606], [0.629, 2.008, 15.88], [3.498, 0.902, 18.632], [8.472, 0.792, 18.663], [6.981, 9.541, 23.896], [2.238, 9.974, 19.349], [3.199, 2.545, 22.511], [5.727, 9.539, 22.313], [9.562, 4.294, 22.788], [0.433, 0.794, 24.264], [9.663, 5.906, 18.6], [8.449, 9.543, 22.503], [9.741, 4.263, 20.633], [4.538, 7.85, 20.609], [4.311, 7.797, 22.801], [9.752, 9.678, 18.776], [8.129, 7.792, 24.32], [2.874, 4.294, 24.323], [7.165, 0.779, 20.303], [5.686, 4.296, 24.272], [4.527, 4.33, 20.664], [8.126, 4.294, 24.315], [1.724, 9.543, 23.896], [1.788, 4.293, 20.667], [0.432, 7.794, 24.264], [4.507, 2.712, 18.594], [1.75, 7.626, 20.136], [5.938, 6.075, 20.225], [2.069, 9.627, 14.395], [5.957, 2.556, 20.062], [0.475, 6.038, 22.307], [8.16, 0.522, 16.626], [1.725, 6.042, 23.895], [6.98, 6.044, 23.896], [1.724, 5.481, 18.448], [4.554, 0.886, 20.548], [10.059, 10.585, 14.197], [9.562, 0.795, 22.79], [3.197, 9.547, 22.511], [2.873, 0.795, 24.326], [3.198, 6.046, 22.509], [0.472, 2.542, 22.309], [8.128, 0.793, 24.318], [4.313, 0.795, 22.802], [10.133, 0.796, 20.694], [0.532, 5.917, 20.146], [0.513, 9.399, 20.231], [6.039, 9.516, 20.205], [4.313, 4.296, 22.799], [4.716, 9.674, 18.636], [10.064, 3.493, 15.266], [7.079, 7.718, 20.381], [0.474, 9.539, 22.309], [8.445, 2.543, 22.502], [1.726, 2.544, 23.895], [2.871, 7.794, 24.324], [3.249, 8.137, 18.927], [8.568, 2.159, 14.069], [7.349, 8.6, 15.487], [3.367, 10.738, 16.663], [0.805, 5.018, 15.721], [3.167, 8.527, 15.631], [1.477, 1.083, 14.367], [6.243, 9.668, 16.718], [6.447, 4.002, 14.39], [10.245, 7.802, 14.628], [9.592, 7.899, 17.054], [9.085, 5.218, 14.09], [0.536, 6.285, 12.853], [4.034, 5.533, 11.794], [9.679, 2.471, 18.702], [7.392, 5.289, 13.025], [4.918, 7.838, 16.884], [8.452, 4.116, 18.572], [3.464, 1.57, 14.356], [8.584, 7.783, 18.785], [0.585, 6.574, 16.98], [4.376, 6.049, 18.676], [6.817, 6.3, 18.135], [1.506, 8.173, 13.105], [9.25, 9.285, 15.684], [3.134, 7.433, 11.776], [2.574, 7.019, 14.564], [7.287, 2.311, 15.798], [2.059, 2.323, 19.05], [1.935, 5.228, 14.037], [2.135, 7.924, 17.273]]}, "run_times": ["melt and quench of 2 cells with the learned potential PET-MAD, 64 runs (174 atoms): 2,165 to 7,647 s each on 4 vCPUs (AMD EPYC, Intel Xeon).", "r²SCAN relaxation, 128 runs (174 atoms): 92 to 1,336 s each on 16 vCPUs (AMD EPYC, Intel Xeon).", "HSE06 single point, 4 runs (174 atoms): 486 to 856 s each on 16 vCPUs (AMD EPYC, Intel Xeon)."]}